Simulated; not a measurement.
{"material": "amorphous Si₅₄Al₄₆ oxynitride with 11% N", "family": "silicate glasses and oxynitrides", "design": {"base": "Si", "second": "Al", "second_percent": 46, "third": null, "third_percent": 0, "fourth": null, "fourth_percent": 0, "nitrogen": 11}, "nominal_atomic_percent": {"Al": 17.18, "N": 6.89, "O": 55.76, "Si": 20.17}, "method": "One cell of this glass, which learned potentials quenched from the melt and DFT then relaxed. One cell's values scatter about the glass's. Springs kept the hot anions from pairing. So fast a quench leaves more disorder than a real glass has, and the composition may really crystallise or unmix. VASP then calculated the cells in r²SCAN+rVV10 at one k-point, without spin. A cell counts as relaxed if no force is over 0.15 eV/Å. A learned potential proposes how the ions follow a strain or a field, and directions in which it slides are pinned. That can leave one cell's modulus a fifth too high. The moduli are Voigt's averages, an upper bound. Neighbours are counted within 1.32 times the cation's usual distance to its three nearest anions, and their means are over the cations. The mean bond length averages each kind of bond's median. The formation energy is from the elements' crystals and molecules, whose runs had their own cutoff and k-meshes, with no correction. The electrons' responses are plain r²SCAN's. The spectrum is of independent electrons on a finer mesh, with the empty bands raised by HSE06's shift. Tauc's line is fitted where α is 30,000 to 200,000 per cm, and no gap is given where it ends well below the cells' lowest transitions. The index is at 633 nm, from ε∞ in a finite field, with that spectrum's dispersion.", "check_against_measurements": {"summary": "Against measurements on dense films and bulk glasses of oxides and oxynitrides, this method's mean error, and its root-mean-square error in a change, were: density 1% low and 5% (45 cases); Young's modulus 18% low and 21% (29 cases); index 1% high and 3% (34 cases); dielectric constant κ 3% low and 37% (76 cases); Tauc gap 13% low and 23% (31 cases, and 1 with no value). Over amorphous materials of all sorts, they were 1% high and 2% for 50 bond lengths, and 1% high and 13% for 53 coordination numbers. No formation energy or thermal conductivity was compared.", "properties": {"density": {"bar": "met", "least_change_taken_as_resolved": "12%"}, "Young's modulus": {"bar": "missed, with an error in a change of 21% (23% among films), against a bar of 11% and 64% for predicting no change", "least_change_taken_as_resolved": "26%"}, "refractive index": {"bar": "missed, with an error in a change of 4.1% among films, against a bar of 3.5% and 19% for predicting no change", "least_change_taken_as_resolved": "7%"}, "dielectric constant κ": {"bar": "missed, with an error in a change of 37% (45% among films), against a bar of 15% and 90% for predicting no change", "least_change_taken_as_resolved": "45%"}, "Tauc gap": {"bar": "missed, with an error in a change of 23%, against a bar of 9% and 39% for predicting no change", "least_change_taken_as_resolved": "26%"}, "mean bond length": {"bar": "missed, with an error in a change of 2.7% among films, against a bar of 2% and 22% for predicting no change", "least_change_taken_as_resolved": "4%"}, "mean coordination number": {"bar": "missed, with an error in a change of 13% (15% among films), against a bar of 10% and 69% for predicting no change", "least_change_taken_as_resolved": "17%"}}}, "atoms_in_the_cell": {"Al": 17, "N": 7, "O": 55, "Si": 20}, "density_g_per_cm3": 2.69, "youngs_modulus_gpa": 109.668, "mean_coordination": 4.135, "mean_bond_length_angstrom": 1.714, "formation_energy_ev_per_atom": -2.79, "bulk_modulus_gpa": 73.235, "shear_modulus_gpa": 43.852, "failures": [], "structure_from_the_learned_potential": {"cubic_cell_side_angstrom": 10.792, "positions_angstrom": {"Al": [[3.22, 6.212, 6.7], [10.752, 1.131, 6.964], [6.876, 1.089, 10.561], [1.125, 4.436, 0.065], [8.056, 2.428, 1.996], [2.144, 3.849, 2.804], [5.841, 6.268, 7.779], [6.566, 6.272, 10.758], [9.68, 10.067, 5.226], [1.033, 6.391, 2.123], [5.659, 8.827, 9.38], [6.266, 3.584, 4.821], [5.56, 7.991, 2.58], [5.989, 0.582, 2.865], [2.916, 1.14, 3.786], [7.131, 3.02, 7.916], [8.691, 2.522, 4.943]], "N": [[6.207, 8.07, 4.274], [5.001, 5.215, 0.073], [7.255, 6.703, 6.628], [9.906, 7.771, 7.524], [0.427, 9.153, 5.714], [0.352, 10.361, 1.454], [1.902, 10.482, 3.811]], "O": [[8.158, 5.658, 10.569], [10.621, 5.703, 0.968], [8.67, 2.543, 8.468], [6.14, 4.467, 8.443], [1.915, 10.267, 9.99], [1.018, 5.134, 3.514], [0.271, 2.488, 8.005], [4.86, 6.76, 6.282], [4.0, 3.07, 9.314], [3.195, 9.654, 6.052], [4.206, 0.662, 10.352], [1.533, 4.479, 9.125], [7.384, 3.071, 6.179], [4.144, 0.792, 7.671], [2.413, 2.781, 4.27], [2.981, 9.951, 1.538], [4.524, 1.128, 3.435], [6.171, 1.759, 9.032], [3.073, 5.089, 5.386], [8.165, 9.151, 5.808], [6.254, 5.293, 4.479], [1.806, 7.142, 6.899], [4.775, 3.029, 5.498], [10.279, 9.264, 9.961], [6.69, 10.047, 10.352], [9.705, 9.696, 3.566], [2.301, 5.774, 0.923], [8.559, 4.079, 1.795], [6.54, 1.468, 1.457], [10.111, 3.78, 10.397], [4.037, 5.646, 8.274], [6.785, 7.715, 1.099], [1.448, 3.283, 1.339], [0.663, 4.579, 6.458], [5.717, 10.385, 5.856], [10.512, 6.558, 5.209], [3.778, 4.356, 2.473], [4.257, 8.835, 10.402], [7.989, 8.915, 8.386], [1.47, 0.777, 6.181], [4.375, 6.888, 2.13], [6.197, 7.156, 9.278], [9.758, 3.877, 4.671], [8.487, 9.926, 1.317], [8.372, 1.95, 0.046], [5.821, 9.706, 2.016], [7.326, 2.639, 3.72], [9.978, 10.58, 7.755], [10.624, 1.127, 10.084], [9.312, 1.352, 2.561], [2.648, 3.152, 7.033], [1.335, 8.02, 2.517], [9.559, 1.087, 5.571], [5.011, 9.081, 7.855], [7.21, 10.677, 3.907]], "Si": [[4.495, 1.56, 9.032], [0.069, 4.986, 4.984], [1.739, 10.138, 5.473], [9.25, 4.853, 0.607], [6.19, 6.679, 5.265], [8.268, 7.927, 7.052], [3.914, 5.534, 1.388], [1.269, 3.723, 7.719], [3.338, 10.078, 10.762], [9.659, 10.607, 2.281], [1.599, 9.611, 2.385], [4.658, 4.55, 9.334], [3.269, 3.524, 5.58], [4.472, 10.184, 6.862], [0.366, 7.601, 6.339], [7.069, 9.337, 1.005], [9.653, 9.2, 8.488], [0.404, 10.488, 10.566], [6.758, 9.554, 4.937], [9.591, 2.33, 9.766]]}}, "structure_relaxed_by_dft": {"cubic_cell_side_angstrom": 10.725, "positions_angstrom": {"Al": [[3.172, 6.175, 6.689], [10.593, 1.12, 6.973], [6.96, 1.128, 10.41], [1.143, 4.439, 0.06], [8.086, 2.439, 1.852], [2.119, 3.804, 2.791], [5.79, 6.191, 7.701], [6.527, 6.276, 10.708], [9.574, 9.981, 5.23], [1.035, 6.344, 2.121], [5.845, 8.792, 9.251], [6.17, 3.546, 4.737], [5.479, 8.066, 2.526], [6.099, 0.824, 2.897], [2.953, 1.124, 3.73], [7.073, 2.964, 7.783], [8.599, 2.402, 4.768]], "N": [[6.129, 8.058, 4.228], [5.007, 5.16, 0.101], [7.186, 6.62, 6.538], [9.774, 7.703, 7.52], [0.385, 9.07, 5.723], [0.416, 10.326, 1.492], [1.96, 10.391, 3.846]], "O": [[8.124, 5.681, 10.467], [10.584, 5.7, 0.934], [8.597, 2.467, 8.362], [6.101, 4.4, 8.353], [1.944, 10.042, 9.951], [0.972, 5.078, 3.494], [0.219, 2.468, 8.086], [4.789, 6.708, 6.218], [3.954, 3.046, 9.287], [3.111, 9.532, 6.135], [4.15, 0.658, 10.333], [1.538, 4.504, 9.055], [7.32, 2.992, 6.041], [4.067, 0.774, 7.657], [2.367, 2.729, 4.25], [3.033, 9.78, 1.554], [4.531, 1.249, 3.301], [6.129, 1.74, 8.938], [2.965, 5.043, 5.387], [8.048, 9.105, 5.814], [6.171, 5.25, 4.39], [1.72, 7.029, 6.924], [4.71, 3.007, 5.503], [10.188, 9.181, 9.952], [6.742, 10.055, 10.276], [9.676, 9.638, 3.571], [2.312, 5.735, 0.932], [8.536, 4.097, 1.753], [6.574, 1.517, 1.348], [10.089, 3.803, 10.265], [4.008, 5.596, 8.23], [6.76, 7.746, 1.088], [1.448, 3.253, 1.309], [0.534, 4.445, 6.412], [5.573, 10.405, 5.729], [10.374, 6.478, 5.21], [3.758, 4.334, 2.515], [4.413, 8.792, 10.3], [7.845, 8.819, 8.384], [1.384, 0.762, 6.216], [4.37, 6.87, 2.119], [6.168, 7.062, 9.188], [9.613, 3.815, 4.556], [8.483, 9.964, 1.328], [8.462, 1.965, 0.004], [5.834, 9.775, 2.04], [7.156, 2.548, 3.581], [9.805, 10.508, 7.759], [10.649, 1.087, 10.027], [9.279, 1.408, 2.656], [2.567, 3.082, 7.008], [1.327, 7.95, 2.574], [9.46, 1.055, 5.556], [5.118, 9.046, 7.756], [7.229, 10.671, 3.932]], "Si": [[4.452, 1.536, 9.014], [10.711, 4.912, 4.93], [1.695, 10.063, 5.505], [9.218, 4.86, 0.545], [6.108, 6.64, 5.182], [8.153, 7.849, 7.017], [3.925, 5.496, 1.411], [1.223, 3.706, 7.693], [3.395, 9.941, 10.705], [9.656, 10.586, 2.313], [1.641, 9.527, 2.418], [4.647, 4.509, 9.293], [3.195, 3.48, 5.563], [4.424, 10.12, 6.835], [0.306, 7.519, 6.341], [7.056, 9.377, 1.027], [9.529, 9.116, 8.494], [0.451, 10.377, 10.527], [6.666, 9.535, 4.899], [9.675, 2.326, 9.576]]}}, "run_times": ["melt and quench on the learned potential PET-MAD-S 1.6 (with VASP's single points, to correct its pressure), 6 runs (99 to 102 atoms): 5,809 to 8,549 s each on 4 vCPUs (AMD EPYC).", "r²SCAN+rVV10 relaxation in VASP, 6 runs (99 to 102 atoms): 184 to 722 s each on 16 vCPUs (AMD EPYC, Intel Xeon).", "r²SCAN response to a field in VASP, 4 runs (99 atoms): 986 to 1,253 s each on 16 vCPUs (AMD EPYC).", "r²SCAN+rVV10 force constants in VASP, 4 runs (99 atoms): 358 to 582 s each on 16 vCPUs (AMD EPYC, Intel Xeon).", "r²SCAN+rVV10 elastic constants in VASP, 6 runs (99 to 102 atoms): 699 to 1,250 s each on 16 vCPUs (AMD EPYC, Intel Xeon).", "HSE06 levels in VASP, 4 runs (99 atoms): 75 to 199 s each on 16 vCPUs (AMD EPYC, Intel Xeon).", "r²SCAN optical spectrum in VASP, 4 runs (99 atoms): 374 to 767 s each on 16 vCPUs (AMD EPYC, Intel Xeon)."]}